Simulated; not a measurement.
{"property": "core-level binding energies and their shifts (XPS)", "surface": "Ru(0001), with a quarter layer of O in hcp hollows (2×2)", "species": "SiH3Cl (chlorosilane), adsorbed whole. Its Cl is bonded to 1 Ru of the surface.", "structure_from": "r²SCAN+rVV10 in our DFT code relaxed it, after a search with a learned potential. It's the lowest structure found in which the adsorbate stays whole, but the search also met a lower product of a reaction. In that functional it lies at -0.82 eV from the clean slab and the free adsorbate.", "series": ["Core levels after adsorption of the chlorosilanes on Ru(0001), with a quarter layer of O in hcp hollows (2×2), changing the number of Cl", "Core levels after adsorption of SiH3Cl on the metals, nitrides and oxides that meet in selective deposition, changing the surface", "Core levels after adsorption of SiH3Cl on Ru(0001), changing how the surface is ended"], "slab": "The slab was cut from the bulk crystal, with 4 atomic layers. The lowest 2 are held at the bulk's places. Here its cell has 64 Ru, 4 O, Si, 3 H and Cl in all, on 1.01 nm², which makes 0.99 of the added species per nm².", "definition": "A binding energy is the energy that takes one electron out of that atom's core shell, with the other electrons relaxed and the nuclei held, as in the main line of an X-ray photoelectron spectrum (XPS). It counts from the Fermi level. For a shift from a gas, the clean face's work function is added. A shift is this line less the other, so that a positive one is a higher binding energy. Its initial-state part is the change in the depth of the shell's Kohn–Sham level without a hole, and its final-state part is the rest, which is negative where the hole is better screened. Satellites, multiplets and vibrations are left out.", "method": "Plane-wave PAW DFT in VASP 6.6.1, in r²SCAN, RPBE and PBEsol, all on that one structure, with a cutoff of 450 eV, real-space projectors, Gaussian smearing of 0.15 eV, a shifted 3×3 mesh, and the Coulomb kernel cut off across the vacuum. The PAW files are Ru, O, Si_GW, H and Cl_GW. Each energy is the difference of two self-consistent total energies, with and without the hole (ΔSCF). The hole is spherical and has no spin, and the rest of the core is frozen. The runs have no spin. The electron goes to the Fermi level. Our own classical correction, for a charge and its mirror image with the calculated dipole, takes out the repulsion of the hole's periodic images. Charges are Bader's, from critic2, and count the hole's own. They're only a rough guide to a shift, since a hole makes its atom's basin swell, and the border between two atoms of one element moves easily. So a species' gain of Bader electrons overstates what the hole draws from the slab, most of all where its atom is bonded to the surface. A bond here is a distance within about 0.4 Å of the sum of two covalent radii.", "scale": "The calculation gives only differences, so each functional is made to match one measured line of each element, which no shift depends on: Si 2p3/2 at 107.1 eV in SiH4 gas (our estimate from the 107.3 eV that Ozaki et al., 2016 give for Si 2p, which we take for the doublet's centre); Cl 2p3/2 at 207.39 eV in HCl gas (as given by Beach, 1985); Ru 3d5/2 at 280 eV from the Fermi level in ruthenium (as given by the X-Ray Data Booklet).", "known_errors": "Our lab check was on faces of metals, clean and with atoms or small molecules. r²SCAN missed 19 measured shifts of the substrate's own top atoms by 0.07 eV on average, or 20% of their mean size (RPBE by 0.06 eV and PBEsol by 0.06 eV), and by 0.1 at most, and had the right sign in 15 of the 15 of 0.2 eV or more. It missed 34 binding energies by 0.20 eV on average, or 0.05% (RPBE by 0.26 eV and PBEsol by 0.27 eV), and by 0.7 at most. In a change of those from one species or surface to another it missed by 0.29 eV, or 23% of the changes' mean size. That met our own marks. It had no case like this one, with such a species on this sort of substrate, so these values' errors may be larger. On the molecules by which we chose the PAW files, r²SCAN's shifts differed on average from those of all-electron PySCF, whose whole core relaxes, by 0.18 eV for Si (7%; 6 molecules; 0.11 eV in the final-state part alone), 0.09 eV for Cl (3%; 7 molecules; 0.03 eV in the final-state part alone) and 0.34 eV for Ru (5%; 3 molecules; 0.07 eV in the final-state part alone). In tests on Al, Cu or Ru, a line moved by 0.02 eV on average and 0.07 at most with the holes twice as far apart, at the same coverage (6 holes, in PBEsol); by 0.01 eV on average and 0.02 at most with a finer k-mesh (6 holes, in PBEsol); by 0.04 eV on average and 0.14 at most with a cutoff of 600 eV and exact projectors (6 holes, in r²SCAN). At the top of a tall species the holes' distance moved one by 0.11 eV. No thicker slab of a metal was tested. No shift of a surface species from a free molecule was checked against measurements, and such a one also has the error of the face's vacuum level. The lines are for this coverage, and include the field of the species in the other cells. In three PBEsol tests outside metals, a quarter of the coverage moved a line by 0.14 to 0.37 eV, or 14 to 27% of the species' change to the vacuum level. A line also depends on its structure: bonds 0.02 Å shorter moved one molecule's Hf 4f by 0.22 eV.", "substrate": {"about": "Its own lines are of a hole in a supercell of 96 atoms of the bulk crystal, at the slab's calculated lattice. The scales' crystals have lattices of their own, so even a pure metal's line can differ a little from the one that sets its scale.", "binding_energy_eV": {"Ru 3d5/2": {"r²SCAN": 279.99, "RPBE": 280.0, "PBEsol": 279.99}}, "clean_face's_work_function_eV": {"r²SCAN": 5.21, "RPBE": 5.02, "PBEsol": 5.3}, "work_function_with_the_species_in_r²SCAN_eV": 4.52}, "lines": [{"line": "Si 2p3/2", "atom": "Si1", "which_is": "Si in SiH3Cl, bonded to 3 H and Cl", "atoms_like_it_with_itself": 1, "bond_lengths_ang": {"H": [1.47, 1.47, 1.48], "Cl": [2.11]}, "height_over_the_clean_face's_outermost_heavy_atom_ang": 2.4, "binding_energy_eV": {"r²SCAN": 101.4, "RPBE": 101.31, "PBEsol": 101.19}, "shifts": [{"from": "free SiH3Cl's Si bonded to 3 H and Cl", "eV": {"r²SCAN": -1.44, "RPBE": -1.64, "PBEsol": -1.5}, "initial-state_part_in_r²SCAN_eV": 0.95, "final-state_part_in_r²SCAN_eV": -2.39}], "in_r²SCAN": {"bader_charge_without_and_with_the_hole_e": [2.64, 1.57], "species'_gain_of_bader_electrons_with_the_hole": 0.61, "correction_for_the_hole's_images_already_included_eV": -0.06}}, {"line": "Cl 2p3/2", "atom": "Cl2", "which_is": "Cl in SiH3Cl, bonded to Si, and to Ru of the surface", "atoms_like_it_with_itself": 1, "bond_lengths_ang": {"Si": [2.11], "surface Ru": [2.57]}, "height_over_the_clean_face's_outermost_heavy_atom_ang": 1.4, "binding_energy_eV": {"r²SCAN": 200.01, "RPBE": 199.98, "PBEsol": 199.91}, "shifts": [{"from": "free SiH3Cl's Cl bonded to Si", "eV": {"r²SCAN": -1.04, "RPBE": -1.21, "PBEsol": -1.07}, "initial-state_part_in_r²SCAN_eV": 1.63, "final-state_part_in_r²SCAN_eV": -2.67}], "in_r²SCAN": {"bader_charge_without_and_with_the_hole_e": [-0.71, -0.1], "species'_gain_of_bader_electrons_with_the_hole": 0.39, "correction_for_the_hole's_images_already_included_eV": -0.06}}, {"line": "Ru 3d5/2", "atom": "Ru3", "which_is": "surface Ru bonded to 9 Ru, and to Cl of the species", "atoms_like_it_with_itself": 1, "bond_lengths_ang": {"Ru": "2.58 to 2.72", "species Cl": [2.57]}, "height_over_the_clean_face's_outermost_heavy_atom_ang": -1.2, "binding_energy_eV": {"r²SCAN": 279.59, "RPBE": 279.62, "PBEsol": 279.66}, "shifts": [{"from": "the substrate's own line", "eV": {"r²SCAN": -0.4, "RPBE": -0.37, "PBEsol": -0.34}, "initial-state_part_in_r²SCAN_eV": -0.37, "final-state_part_in_r²SCAN_eV": -0.03}], "in_r²SCAN": {"bader_charge_without_and_with_the_hole_e": [0.06, -0.22], "correction_for_the_hole's_images_already_included_eV": 0.0}}], "agreement_of_the_functionals": {"shifts_whose_sign_they_agree_on": 3, "shifts_whose_sign_they_disagree_on": 0, "their_mean_span": "0.14 eV, or 15% of the shifts' mean size"}, "clean_face's_top_atoms'_binding_energies_in_r²SCAN_eV": ["Ru bonded to O and 9 Ru, 1.1 Å deep: 280.10", "Ru bonded to 9 Ru, 1.2 Å deep: 279.49", "Ru bonded to 12 Ru, 3.2 Å deep: 280.20"], "structure": {"about": "In Å, with z along the outward normal. The atoms with lines are numbered, and the rest of the species and the slab's nearest atoms follow.", "cell_ang": [[10.788, 0.0, 0.0], [-5.394, 9.343, 0.0], [0.0, 0.0, 22.0]], "atoms": ["Si1 0.00 0.00 0.00", "Cl2 1.62 -0.94 -0.97", "Ru3 1.50 -0.87 -3.54", "H -1.24 -0.70 -0.38", "H 0.32 -0.20 1.43", "H 0.00 1.42 -0.37", "Ru 1.51 -2.45 -5.58", "Ru 0.13 -0.08 -5.58", "Ru 2.88 -0.08 -5.58", "O -1.18 -2.44 -2.36", "O 1.52 2.24 -2.36", "Ru 0.24 -3.27 -3.50", "Ru -1.20 -0.78 -3.50", "Ru 0.08 1.43 -3.50", "Ru 2.95 1.42 -3.50", "Ru 2.79 -3.26 -3.50", "Ru 4.22 -0.78 -3.50", "O 4.21 -2.43 -2.36"]}, "run_times": ["the ground state of a slab in VASP, in PBEsol and then RPBE and then r²SCAN (73 atoms): 2,054 s on 16 vCPUs (AMD EPYC).", "a core hole of a slab in VASP, in PBEsol and then RPBE and then r²SCAN, 3 runs (73 atoms): 1,695 to 2,245 s each on 16 vCPUs (AMD EPYC, Intel Xeon)."]}